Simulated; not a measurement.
{"formula": "Ag2MoO2F4", "space_group": "C2/m", "property": "electric field gradients and quadrupole couplings", "method": {"name": "r²SCAN+rVV10", "program": "dft", "known_error": "In our tests on 74 crystals, 83 quadrupole couplings of various elements lay typically 10% from the measured ones, and within 25% four times in five, though small ones can be far off."}, "notes": ["The gradients are for atoms at rest. Vzz is the tensor's principal value of largest size. A coupling is the size of eQVzz/h, for the isotope's tabulated quadrupole moment Q (Stone, IAEA, INDC(NDS)-0833, 2021).", "The remaining notes are on the crystal's structure and ground state.", "r²SCAN+rVV10 puts Cu's and Ag's filled d levels too high, so such a compound's gap is typically 1 to 2 eV too narrow, and can close."], "caution": "The crystal's structure or ground state is in some doubt; see the notes after the results.", "values": {"sites": {"Ag": {"Vzz_1e21_V_per_m2": -6.84, "asymmetry": 0.4}, "Mo": {"Vzz_1e21_V_per_m2": -40.3, "asymmetry": 0.02, "isotope": "95Mo", "quadrupole_coupling_size_MHz": 21.4, "highest_NQR_line_MHz": 6.43}, "O": {"Vzz_1e21_V_per_m2": 3.53, "asymmetry": 0.78, "Vzz_axis": "along b", "isotope": "17O", "quadrupole_coupling_size_MHz": 2.19, "highest_NQR_line_MHz": 0.599}, "F": {"Vzz_1e21_V_per_m2": -7.33, "asymmetry": 0.78}}}, "structure": {"cell": {"a": 9.62, "b": 5.36, "c": 4.677, "beta": 101.08}, "sites": [["Ag", "4i", 0.3378, 0, 0.6474], ["Mo", "2a", 0, 0, 0], ["O", "4i", 0.1454, 0, 0.304], ["F", "8j", 0.0916, 0.2573, 0.8193]], "relaxed_in": "r²SCAN+rVV10", "starting_structure": "a calculated one from the Alexandria database"}, "ground_state": {"method": "r²SCAN+rVV10", "program": "dft", "energy_above_hull_meV_per_atom": 109, "magnetic_order": "none"}, "notes_on_the_results": {"notes": ["By Löwdin's projections, O's p orbital along the axis of Vzz holds 1.57 electrons, and the two across it 1.63 each on average. These counts move charge from anions to cations, so they compare only between sites with like neighbours, and to about 0.03 electron. In our tests an imbalance of under 0.2 electron followed the gradient poorly.", "The remaining notes are on the crystal's structure and ground state.", "The crystal's relaxation moved far from the starting structure."]}, "run_times": {"this_property": ["r²SCAN+rVV10 single point with electric field gradients (9 atoms, 320 k-points): 13 s on 4 vCPUs (AMD EPYC).", "r²SCAN+rVV10 single point (9 atoms, 320 k-points): 21 s on 4 vCPUs (AMD EPYC).", "Together these used 2.3 vCPU-minutes."]}}